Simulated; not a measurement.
{"material": "RuAl(110) on Sn-ended CaSnO₃(010) (orthorhombic perovskite structure)", "family": "metal films on ceramics with which they would react", "design": {"metal": "RuAl(110)", "substrate": "CaSnO3(010):Sn"}, "interface": "RuAl(110) on Sn-ended CaSnO₃(010) (orthorhombic perovskite structure)", "metal_structure": "caesium chloride", "model": "A clean film on a clean face, at 0 K. It is strained to a common cell with at least six of its atoms to a layer, and never to a smaller one or a multiple of that, even where the two lattices match, so it usually meets the face at many different sites. The work of adhesion is the work to part them, or twice the metal's surface energy if that is less. The contact angle follows from it by the Young–Dupré equation.", "method": "r²SCAN+rVV10 with PAW at 450 eV, in the DFT code. The learned potential PET-MAD searched for the face's reconstruction and the film's placing, and DFT relaxed the lowest that it found, with the ceramic's lower half held and the film's outer layers rigid. There is no dipole correction. Each material's crystal and surface energy, and an insulator's band edges, were calculated once beforehand, and aren't among this design's timed runs.", "check_against_measurements": {"summary": "This method failed its check. On 45 pairs that would react, changes in the work of adhesion were 1.3 J/m² from those of liquid drops, mostly read at second hand, where 0.45 was allowed and predicting none gives 0.94. Under half of the large changes had the right sign. The drops' works were divided by 0.78, for temperature. A real drop lies on the products of its reaction, while this film lies on the unreacted crystal. The angle was not scored, and the height and any barrier are unchecked.", "properties": {}}, "known_limit": "The work to part is the strained film's, while the metal's surface energy is the unstrained one. The contact angle, the cap on the work of adhesion and any interface energy therefore mix the two, and may be biased where the strain changes the film's area by over 5%, as it does in this cell. The size of that bias wasn't calculated.", "warnings": ["This face's ending names its highest atoms, or an ionic crystal's highest cation, which needn't make up its whole outer plane.", "The film is perfectly ordered, and none of its elements is let gather at a face. Its contact angle is only formal."], "caution": "Some of these results are doubtful; see the notes after them.", "work_of_adhesion_J_per_m2": 2.27, "work_to_part_J_per_m2": 2.27, "work_to_part_before_sides_relax_J_per_m2": 4.74, "work_to_part_by_PET_MAD_J_per_m2": 1.98, "given_back_as_sides_relax_J_per_m2": {"film": 0.16, "ceramic": 2.31}, "contact_angle_degrees": 99, "metal_surface_energy_J_per_m2": 2.7, "ceramic_surface_energy_mean_of_both_faces_J_per_m2": 1.57, "first_layer_above_highest_ceramic_atom_angstrom": 1.03, "first_layer_to_nearest_ceramic_atom": {"Al–Ca": {"least_angstrom": 4.91, "mean_angstrom": 4.95, "film_atoms": 8, "film_atoms_near_the_least": 8, "near_means_within_angstrom": 0.35}, "Al–O": {"least_angstrom": 1.82, "mean_angstrom": 2.21, "film_atoms": 8, "film_atoms_near_the_least": 6, "near_means_within_angstrom": 0.35}, "Al–Sn": {"least_angstrom": 2.93, "mean_angstrom": 3.03, "film_atoms": 8, "film_atoms_near_the_least": 8, "near_means_within_angstrom": 0.35}, "Ru–Ca": {"least_angstrom": 4.28, "mean_angstrom": 4.78, "film_atoms": 8, "film_atoms_near_the_least": 4, "near_means_within_angstrom": 0.35}, "Ru–O": {"least_angstrom": 2.06, "mean_angstrom": 2.32, "film_atoms": 8, "film_atoms_near_the_least": 6, "near_means_within_angstrom": 0.35}, "Ru–Sn": {"least_angstrom": 2.63, "mean_angstrom": 2.89, "film_atoms": 8, "film_atoms_near_the_least": 6, "near_means_within_angstrom": 0.35}}, "in_the_top_angstrom_of_a_cell_of_the_bare_face": "4 O and 2 Sn", "area_angstrom2": 93.5, "film_principal_strains": [-0.0207, -0.0477], "angle_as_laid_between_film_shortest_in_plane_bond_and_face_shortest_repeat_degrees": 34.5, "k_mesh": [5, 2, 1], "electron_barrier_with_HSE06_edges_eV": 1.29, "ceramic_HSE06_gap_on_its_mesh_eV": 4.28, "barrier_range_over_the_middle_atoms_eV": 0.3, "barrier_definition": "The bulk's HSE06 conduction edge, lined up on the electrostatic potential at the slab's middle atoms, less the slab's r²SCAN+rVV10 Fermi level. The range is the span of those atoms' line-ups. That span is between single sites of a thin, relaxed slab, and isn't the mean's error. In 173 test designs the innermost atoms alone moved the mean by at most about 0.25 eV.", "bulk_HSE06_and_r2SCAN_edges_seconds_on_16_CPUs": 194, "crystals": ["CaSnO₃ is indexed in Pnma, with a = 5.670 Å, b = 7.870 Å, c = 5.498 Å, as DFT relaxed it. It started from the Crystallography Open Database's entry 9015404, which PET-MAD relaxed first.", "RuAl is indexed in Pm-3m, with a = 2.977 Å, as DFT relaxed it. It started from the Crystallography Open Database's entry 1527371, which PET-MAD relaxed first."], "structure_relaxed_by_PET_MAD": {"cell_angstrom": [[0.0, 5.67, 0.0], [-16.493, 0.0, 0.0], [0.0, 0.0, 33.747]], "elements": ["Ca", "Ca", "Ca", "Ca", "Ca", "Ca", "O", "O", "O", "O", "O", "O", "O", "O", "O", "O", "O", "O", "Sn", "Sn", "Sn", "Sn", "Sn", "Sn", "O", "O", "O", "O", "O", "O", "Ca", "Ca", "Ca", "Ca", "Ca", "Ca", "O", "O", "O", "O", "O", "O", "O", "O", "O", "O", "O", "O", "Sn", "Sn", "Sn", "Sn", "Sn", "Sn", "O", "O", "O", "O", "O", "O", "Ca", "Ca", "Ca", "Ca", "Ca", "Ca", "O", "O", "O", "O", "O", "O", "O", "O", "O", "O", "O", "O", "Sn", "Sn", "Sn", "Sn", "Sn", "Sn", "O", "O", "O", "O", "O", "O", "Ca", "Ca", "Ca", "Ca", "Ca", "Ca", "O", "O", "O", "O", "O", "O", "O", "O", "O", "O", "O", "O", "Sn", "Sn", "Sn", "Sn", "Sn", "Sn", "O", "O", "O", "O", "O", "O", "Al", "Al", "Al", "Al", "Al", "Al", "Al", "Al", "Ru", "Ru", "Ru", "Ru", "Ru", "Ru", "Ru", "Ru", "Al", "Al", "Al", "Al", "Al", "Al", "Al", "Al", "Ru", "Ru", "Ru", "Ru", "Ru", "Ru", "Ru", "Ru", "Al", "Al", "Al", "Al", "Al", "Al", "Al", "Al", "Ru", "Ru", "Ru", "Ru", "Ru", "Ru", "Ru", "Ru", "Al", "Al", "Al", "Al", "Al", "Al", "Al", "Al", "Ru", "Ru", "Ru", "Ru", "Ru", "Ru", "Ru", "Ru"], "positions_angstrom": [[-8.124, 0.36, 5.681], [-2.626, 0.36, 5.681], [-13.621, 0.36, 5.681], [-11.123, 3.195, 5.681], [-5.625, 3.195, 5.681], [-0.128, 3.195, 5.681], [-7.772, 2.606, 5.5], [-2.274, 2.606, 5.5], [-13.269, 2.606, 5.5], [-5.977, 5.441, 5.5], [-0.48, 5.441, 5.5], [-11.475, 5.441, 5.5], [-9.282, 4.588, 7.066], [-3.784, 4.588, 7.066], [-14.78, 4.588, 7.066], [-9.965, 1.754, 7.066], [-4.467, 1.754, 7.066], [-15.462, 1.754, 7.066], [-8.265, 2.85, 7.451], [-2.768, 2.85, 7.451], [-13.763, 2.85, 7.451], [-10.981, 0.015, 7.451], [-5.483, 0.015, 7.451], [-16.478, 0.015, 7.451], [-7.2, 1.109, 7.883], [-1.702, 1.109, 7.883], [-12.697, 1.109, 7.883], [-6.549, 3.944, 7.883], [-1.052, 3.944, 7.883], [-12.047, 3.944, 7.883], [-8.173, 5.36, 9.44], [-2.675, 5.36, 9.44], [-13.67, 5.36, 9.44], [-5.574, 2.525, 9.439], [-0.076, 2.525, 9.439], [-11.071, 2.525, 9.439], [-8.814, 3.057, 9.436], [-3.317, 3.057, 9.436], [-14.312, 3.057, 9.436], [-10.43, 0.222, 9.436], [-4.932, 0.222, 9.436], [-15.927, 0.222, 9.436], [-6.579, 3.97, 10.986], [-1.081, 3.97, 10.986], [-12.076, 3.97, 10.986], [-7.166, 1.135, 10.986], [-1.669, 1.135, 10.986], [-12.664, 1.135, 10.986], [-10.994, 5.67, 11.4], [-5.497, 5.67, 11.4], [-16.492, 5.67, 11.4], [-8.248, 2.834, 11.4], [-2.751, 2.834, 11.4], [-13.746, 2.834, 11.4], [-9.912, 1.697, 11.836], [-4.414, 1.697, 11.836], [-15.409, 1.697, 11.836], [-9.33, 4.532, 11.836], [-3.832, 4.532, 11.836], [-14.828, 4.532, 11.836], [-8.305, 0.299, 13.393], [-2.827, 0.296, 13.381], [-13.779, 0.297, 13.346], [-10.92, 3.13, 13.38], [-5.442, 3.134, 13.392], [-16.46, 3.132, 13.345], [-7.708, 2.635, 13.411], [-2.228, 2.63, 13.384], [-13.188, 2.628, 13.367], [-6.038, 5.469, 13.411], [-0.557, 5.461, 13.367], [-11.517, 5.463, 13.384], [-9.303, 4.557, 15.018], [-3.823, 4.567, 15.008], [-14.797, 4.562, 14.942], [-9.923, 1.73, 15.005], [-4.444, 1.721, 15.015], [-15.442, 1.727, 14.94], [-8.236, 2.846, 15.417], [-2.758, 2.835, 15.365], [-13.768, 2.829, 15.332], [-10.99, -0.0, 15.365], [-5.513, 0.011, 15.417], [0.019, -0.006, 15.333], [-7.191, 1.121, 15.799], [-1.653, 1.129, 15.689], [-12.685, 1.133, 15.675], [-6.556, 3.955, 15.8], [-1.063, 3.968, 15.675], [-12.095, 3.964, 15.69], [-8.286, 5.455, 17.389], [-2.622, 5.352, 17.198], [-13.672, 5.343, 17.158], [-5.465, 2.618, 17.392], [-0.078, 2.508, 17.157], [-11.13, 2.515, 17.198], [-8.921, 3.044, 17.461], [-3.218, 3.068, 17.391], [-14.396, 3.054, 17.36], [-10.532, 0.234, 17.392], [-4.832, 0.211, 17.462], [-15.846, 0.22, 17.359], [-6.739, 4.152, 18.672], [-1.06, 4.057, 18.586], [-12.228, 3.996, 18.554], [-7.016, 1.319, 18.678], [-1.522, 1.162, 18.555], [-12.69, 1.218, 18.59], [-11.325, 5.567, 19.337], [-5.625, 5.695, 19.339], [-16.526, 5.637, 19.292], [-8.132, 2.867, 19.337], [-2.419, 2.737, 19.337], [-13.716, 2.799, 19.293], [-10.878, 2.624, 20.72], [-4.44, 2.443, 19.726], [-15.523, 1.772, 19.963], [-9.302, 5.24, 19.716], [-2.878, 5.458, 20.719], [-14.722, 4.608, 19.965], [-19.272, 6.87, 21.909], [-15.111, 6.957, 21.733], [-10.977, 6.902, 21.922], [-23.377, 6.888, 21.947], [-19.265, 9.74, 21.925], [-15.131, 9.792, 21.734], [-10.971, 9.705, 21.913], [-23.359, 9.723, 21.947], [-21.305, 8.294, 21.663], [-17.291, 8.304, 21.689], [-13.042, 8.328, 21.899], [-8.884, 8.301, 21.801], [-21.359, 5.469, 21.802], [-17.201, 5.492, 21.899], [-12.951, 5.468, 21.692], [-8.939, 5.455, 21.661], [-21.319, 6.902, 23.959], [-17.183, 6.94, 23.964], [-13.063, 6.863, 23.958], [-8.929, 6.891, 23.971], [-21.317, 9.727, 23.97], [-17.185, 9.698, 23.959], [-13.064, 9.775, 23.965], [-8.928, 9.738, 23.958], [-19.27, 8.316, 23.995], [-15.104, 8.329, 23.922], [-10.986, 8.316, 24.038], [-23.366, 8.314, 24.02], [-19.26, 5.482, 24.037], [-15.143, 5.493, 23.922], [-10.977, 5.481, 23.995], [-23.373, 5.479, 24.02], [-19.247, 6.899, 26.142], [-15.124, 6.899, 26.142], [-11.0, 6.899, 26.142], [-23.37, 6.899, 26.142], [-19.247, 9.734, 26.142], [-15.124, 9.734, 26.142], [-11.0, 9.734, 26.142], [-23.37, 9.734, 26.142], [-21.308, 8.317, 26.142], [-17.185, 8.317, 26.142], [-13.062, 8.317, 26.142], [-8.939, 8.317, 26.142], [-21.308, 5.482, 26.142], [-17.185, 5.482, 26.142], [-13.062, 5.482, 26.142], [-8.939, 5.482, 26.142], [-21.308, 6.899, 28.247], [-17.185, 6.899, 28.247], [-13.062, 6.899, 28.247], [-8.939, 6.899, 28.247], [-21.308, 9.734, 28.247], [-17.185, 9.734, 28.247], [-13.062, 9.734, 28.247], [-8.939, 9.734, 28.247], [-19.247, 8.317, 28.247], [-15.124, 8.317, 28.247], [-11.0, 8.317, 28.247], [-23.37, 8.317, 28.247], [-19.247, 5.482, 28.247], [-15.124, 5.482, 28.247], [-11.0, 5.482, 28.247], [-23.37, 5.482, 28.247]]}, "structure_relaxed_by_DFT": {"cell_angstrom": [[0.0, 5.67, 0.0], [-16.493, 0.0, 0.0], [0.0, 0.0, 33.747]], "elements": ["Ca", "Ca", "Ca", "Ca", "Ca", "Ca", "O", "O", "O", "O", "O", "O", "O", "O", "O", "O", "O", "O", "Sn", "Sn", "Sn", "Sn", "Sn", "Sn", "O", "O", "O", "O", "O", "O", "Ca", "Ca", "Ca", "Ca", "Ca", "Ca", "O", "O", "O", "O", "O", "O", "O", "O", "O", "O", "O", "O", "Sn", "Sn", "Sn", "Sn", "Sn", "Sn", "O", "O", "O", "O", "O", "O", "Ca", "Ca", "Ca", "Ca", "Ca", "Ca", "O", "O", "O", "O", "O", "O", "O", "O", "O", "O", "O", "O", "Sn", "Sn", "Sn", "Sn", "Sn", "Sn", "O", "O", "O", "O", "O", "O", "Ca", "Ca", "Ca", "Ca", "Ca", "Ca", "O", "O", "O", "O", "O", "O", "O", "O", "O", "O", "O", "O", "Sn", "Sn", "Sn", "Sn", "Sn", "Sn", "O", "O", "O", "O", "O", "O", "Al", "Al", "Al", "Al", "Al", "Al", "Al", "Al", "Ru", "Ru", "Ru", "Ru", "Ru", "Ru", "Ru", "Ru", "Al", "Al", "Al", "Al", "Al", "Al", "Al", "Al", "Ru", "Ru", "Ru", "Ru", "Ru", "Ru", "Ru", "Ru", "Al", "Al", "Al", "Al", "Al", "Al", "Al", "Al", "Ru", "Ru", "Ru", "Ru", "Ru", "Ru", "Ru", "Ru", "Al", "Al", "Al", "Al", "Al", "Al", "Al", "Al", "Ru", "Ru", "Ru", "Ru", "Ru", "Ru", "Ru", "Ru"], "positions_angstrom": [[-8.124, 0.36, 5.681], [-2.626, 0.36, 5.681], [-13.621, 0.36, 5.681], [-11.123, 3.195, 5.681], [-5.625, 3.195, 5.681], [-0.128, 3.195, 5.681], [-7.772, 2.606, 5.5], [-2.274, 2.606, 5.5], [-13.269, 2.606, 5.5], [-5.977, 5.441, 5.5], [-0.48, 5.441, 5.5], [-11.475, 5.441, 5.5], [-9.282, 4.588, 7.066], [-3.784, 4.588, 7.066], [-14.78, 4.588, 7.066], [-9.965, 1.754, 7.066], [-4.467, 1.754, 7.066], [-15.462, 1.754, 7.066], [-8.265, 2.85, 7.451], [-2.768, 2.85, 7.451], [-13.763, 2.85, 7.451], [-10.981, 0.015, 7.451], [-5.483, 0.015, 7.451], [-16.478, 0.015, 7.451], [-7.2, 1.109, 7.883], [-1.702, 1.109, 7.883], [-12.697, 1.109, 7.883], [-6.549, 3.944, 7.883], [-1.052, 3.944, 7.883], [-12.047, 3.944, 7.883], [-8.173, 5.36, 9.44], [-2.675, 5.36, 9.44], [-13.67, 5.36, 9.44], [-5.574, 2.525, 9.439], [-0.076, 2.525, 9.439], [-11.071, 2.525, 9.439], [-8.814, 3.057, 9.436], [-3.317, 3.057, 9.436], [-14.312, 3.057, 9.436], [-10.43, 0.222, 9.436], [-4.932, 0.222, 9.436], [-15.927, 0.222, 9.436], [-6.579, 3.97, 10.986], [-1.081, 3.97, 10.986], [-12.076, 3.97, 10.986], [-7.166, 1.135, 10.986], [-1.669, 1.135, 10.986], [-12.664, 1.135, 10.986], [-10.994, 5.67, 11.4], [-5.497, 5.67, 11.4], [-16.492, 5.67, 11.4], [-8.248, 2.834, 11.4], [-2.751, 2.834, 11.4], [-13.746, 2.834, 11.4], [-9.912, 1.697, 11.836], [-4.414, 1.697, 11.836], [-15.409, 1.697, 11.836], [-9.33, 4.532, 11.836], [-3.832, 4.532, 11.836], [-14.828, 4.532, 11.836], [-8.304, 0.314, 13.378], [-2.82, 0.306, 13.366], [-13.789, 0.306, 13.343], [-10.924, 3.141, 13.366], [-5.44, 3.149, 13.378], [-16.448, 3.141, 13.343], [-7.701, 2.636, 13.395], [-2.214, 2.63, 13.371], [-13.19, 2.625, 13.362], [-6.043, 5.471, 13.395], [-0.554, 5.461, 13.362], [-11.53, 5.465, 13.371], [-9.311, 4.56, 14.972], [-3.824, 4.57, 14.974], [-14.8, 4.558, 14.93], [-9.92, 1.735, 14.973], [-4.433, 1.724, 14.973], [-15.436, 1.723, 14.93], [-8.237, 2.859, 15.391], [-2.756, 2.84, 15.34], [-13.765, 2.831, 15.326], [-10.988, 0.005, 15.34], [-5.506, 0.024, 15.391], [0.022, -0.004, 15.326], [-7.18, 1.142, 15.761], [-1.651, 1.135, 15.668], [-12.682, 1.133, 15.661], [-6.564, 3.978, 15.762], [-1.061, 3.968, 15.66], [-12.093, 3.97, 15.667], [-8.256, 5.474, 17.347], [-2.629, 5.351, 17.153], [-13.671, 5.343, 17.154], [-5.486, 2.64, 17.349], [-0.071, 2.508, 17.153], [-11.115, 2.516, 17.152], [-8.912, 3.074, 17.411], [-3.245, 3.088, 17.344], [-14.388, 3.055, 17.343], [-10.497, 0.253, 17.345], [-4.831, 0.24, 17.414], [-15.848, 0.22, 17.343], [-6.685, 4.201, 18.637], [-1.094, 4.054, 18.543], [-12.204, 3.987, 18.508], [-7.058, 1.367, 18.636], [-1.539, 1.152, 18.508], [-12.647, 1.218, 18.544], [-11.285, 5.547, 19.28], [-5.615, 5.812, 19.319], [-16.559, 5.626, 19.284], [-8.132, 2.978, 19.319], [-2.456, 2.713, 19.28], [-13.676, 2.79, 19.284], [-10.941, 2.605, 20.761], [-4.457, 2.173, 19.602], [-15.563, 1.819, 19.956], [-9.282, 5.004, 19.598], [-2.809, 5.439, 20.759], [-14.672, 4.655, 19.958], [-19.273, 6.886, 21.879], [-15.117, 6.93, 21.673], [-10.961, 6.844, 21.89], [-23.377, 6.869, 21.94], [-19.281, 9.678, 21.89], [-15.125, 9.765, 21.673], [-10.969, 9.722, 21.882], [-23.358, 9.705, 21.94], [-21.326, 8.268, 21.581], [-17.277, 8.295, 21.65], [-13.027, 8.292, 21.902], [-8.886, 8.273, 21.813], [-21.356, 5.439, 21.813], [-17.215, 5.457, 21.901], [-12.966, 5.459, 21.648], [-8.918, 5.434, 21.58], [-21.326, 6.908, 23.918], [-17.18, 6.933, 23.952], [-13.061, 6.839, 23.969], [-8.922, 6.866, 23.955], [-21.321, 9.7, 23.954], [-17.182, 9.674, 23.97], [-13.063, 9.769, 23.952], [-8.918, 9.743, 23.918], [-19.269, 8.299, 23.96], [-15.09, 8.31, 23.841], [-10.975, 8.307, 23.978], [-23.37, 8.307, 23.982], [-19.268, 5.472, 23.977], [-15.153, 5.475, 23.842], [-10.974, 5.465, 23.96], [-23.366, 5.471, 23.982], [-19.245, 6.886, 26.095], [-15.122, 6.886, 26.095], [-10.998, 6.886, 26.095], [-23.368, 6.886, 26.095], [-19.245, 9.722, 26.095], [-15.122, 9.722, 26.095], [-10.998, 9.722, 26.095], [-23.368, 9.722, 26.095], [-21.306, 8.304, 26.095], [-17.183, 8.304, 26.095], [-13.06, 8.304, 26.095], [-8.937, 8.304, 26.095], [-21.306, 5.469, 26.095], [-17.183, 5.469, 26.095], [-13.06, 5.469, 26.095], [-8.937, 5.469, 26.095], [-21.306, 6.886, 28.2], [-17.183, 6.886, 28.2], [-13.06, 6.886, 28.2], [-8.937, 6.886, 28.2], [-21.306, 9.722, 28.2], [-17.183, 9.722, 28.2], [-13.06, 9.722, 28.2], [-8.937, 9.722, 28.2], [-19.245, 8.304, 28.2], [-15.122, 8.304, 28.2], [-10.998, 8.304, 28.2], [-23.368, 8.304, 28.2], [-19.245, 5.469, 28.2], [-15.122, 5.469, 28.2], [-10.998, 5.469, 28.2], [-23.368, 5.469, 28.2]]}, "notes_on_the_results": {"warnings": ["This interface has reacted: the film has pulled 2 O out of place, breaking each one's shortest bond to the ceramic. So these works are not those of an intact interface.", "The ceramic's top, from which the height is taken, is at its highest O, and 1.09 Å above the bare face's. Of the atoms in its outer 1 Å, 4 of 12 O have risen by 0.28 to 1.09 Å and 6 of 12 O have sunk by 0.29 to 0.41 Å. The rest have kept their heights within 0.1 Å.", "By PET-MAD's energies of known phases, these two would react, by 0.46 eV an atom. This is their contact before any new phase has grown."]}, "run_times": ["search of a film's placings with PET-MAD (184 atoms): 152 s on 16 vCPUs (Intel Xeon).", "r²SCAN+rVV10 relaxation of a slab, 6 runs (64 to 184 atoms): 64 to 2,928 s each on 16 vCPUs (AMD EPYC, Intel Xeon).", "r²SCAN+rVV10 levels of a slab (184 atoms): 174 s on 16 vCPUs (AMD EPYC)."]}